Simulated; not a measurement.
{"formula": "BiTa7O19", "space_group": "P-6c2", "property": "point defect", "of": {"defect": "N on O's site", "site": ["O", "12l", 0.0991, 0.3832, 0.0571]}, "method": {"name": "r²SCAN supercell at one k-point, searched from several starting structures in PBEsol, relaxed in VASP, given its energies by single points in our DFT code, corrected for its size, and set against HSE06's band edges", "program": "VASP 6.6.1 for the supercells' structures, with our DFT code for their energies, our DFT code for the band edges and the permittivity, our DFT code for the search for higher spins, and pydefect 0.10.1 for the correction", "known_error": "Twenty-four acceptors' levels were 0.26 eV from measured ones on average, and mostly too deep; formation energies were 0.5 eV off for Schottky and Frenkel pairs, nearly all in halides, and a like calculation of neutral oxygen vacancies was 0.8 eV off. All those tests but the oxygen vacancies' had VASP's energies for the supercells, and not our DFT code's. For those energies the cells weren't relaxed again in our DFT code, which would usually change the energies only slightly. A capture's relaxation and emission peak are more sensitive to that."}, "notes": ["The remaining notes are on the crystal's structure and ground state.", "With spin–orbit coupling a gap in r²SCAN is usually too narrow, so it needn't be nearer the real one than the gap without."], "caution": "The crystal's structure or ground state is in some doubt; see the notes after the results.", "structure": {"cell": {"a": 6.226, "c": 20.055}, "sites": [["Bi", "2a", 0, 0, 0], ["Ta", "2c", "1/3", "2/3", 0], ["Ta", "12l", 0.0266, 0.3341, 0.1564], ["O", "4g", 0, 0, 0.134], ["O", "4h", "1/3", "2/3", 0.1669], ["O", "6k", 0.0437, 0.2922, 0.25], ["O", "12l", 0.0991, 0.3832, 0.0571], ["O", "12l", 0.4209, 0.0875, 0.6537]], "relaxed_in": "r²SCAN", "starting_structure": "a measured one from the Crystallography Open Database"}, "values": {"host_band_gap_eV": 4.42, "stable_charges": [3, 2, -1], "further_charges_may_be_stable": true, "transition_levels": [{"charges": "+3/+2", "above_valence_band_eV": null, "below_conduction_band_eV": null}, {"charges": "+2/-1", "above_valence_band_eV": 1.64, "below_conduction_band_eV": 2.78}], "formation_energy_with_fermi_level_at_valence_band_top_eV": {"+3": null, "+2": null, "+1": null, "0": 3.48, "-1": 4.87}, "formation_energy_with_fermi_level_in_mid_gap_eV": 2.67, "growth_for_these_energies": {"favours_the_defect": "most", "chemical_potentials_from_elements_at_0_K_eV": {"N": -1.03, "O": -2.67}, "in_equilibrium_with": ["elemental Bi", "N₂ gas at 1000 K and 1 bar", "solid Ta₂O₅ (structure by analogy)"]}, "unpaired_electrons": {"+3": null, "+2": null, "-1": 0}, "capture_of_a_carrier": {"charge_before": 0, "captures": "electron", "zero_phonon_line_eV": 3.02, "relaxation_energy_eV": 1.13, "mean_phonon_energy_meV": 55, "huang_rhys_factor": null, "classical_barrier_to_nonradiative_capture_eV": null, "emission_peak_if_radiative_eV": 1.89, "emission_width_at_300_K_eV": 0.66}}, "ground_state": {"method": "r²SCAN", "program": "our DFT code", "energy_above_hull_meV_per_atom": 0, "magnetic_order": "none"}, "notes_on_the_results": {"notes": ["Charges from +3 to −1 were calculated, in a supercell of 162 atoms whose images lie 10.8 Å apart. There, at one mean-value k-point, away from Γ, VASP relaxed 20 defect structures with PBEsol, and then, with r²SCAN, the best at each charge that the defect held. A relaxation stops, often at its first step in the second functional, once it is predicted to gain under 4 meV more in the first or 8 meV in the second, and that gain is counted. One that runs out of steps may have up to 50 meV left. The size correction (after Kumagai and Oba) uses a static permittivity of 40 to 75 by axis. Of three sites it is on the one that is lowest at a charge of −1, by 0.19 and 0.41 eV in PBEsol. Its other charges were started only there, and on another site its levels may differ. Of the five sites that O has, only three were calculated.", "Aligned by the mean electrostatic potential, HSE06's valence-band top lies 0.55 eV below r²SCAN's, and its conduction-band bottom 0.30 eV above r²SCAN's, whose gap is 3.57 eV with the supercell's settings. These values leave out spin–orbit coupling, which narrows the ground state's gap by 0.31 eV. Unless it is said below, a deep level stays put while those edges move, so its depth changes by that edge's shift.", "The formation energies and levels are from single points in our DFT code with r²SCAN, at the same k-point, on the structures that VASP relaxed: the perfect cell's and the defect's at charges of +3, +2, +1, 0 and −1. The elements' energies are our DFT code's too, as the chemical potentials are. The structures, the spins, the orbitals that decide which states count and the relaxation that follows a capture are VASP's. So are r²SCAN's own gap and band edges above, and the energy by which the perfect crystal traps a carrier, which therefore compares only roughly with the energies here.", "The level (+2/−1) takes more than one electron at once, but a charge between may be stable, so a negative U isn't shown.", "At a charge of −1, it has 2 Ta at 1.96 to 2.00 Å and 1 Bi at 2.25 Å, where O had 2 Ta at 1.99 to 2.03 Å and 1 Bi at 2.43 Å. At a charge of +2, with one unpaired electron and 64% of the atoms' spin on one N, it has 1 O at 1.37 Å, 1 Ta at 2.11 Å and 1 Bi at 2.42 Å, where O had 2 Ta at 1.99 to 2.03 Å and 1 Bi at 2.43 Å (of which 1 Ta is now 3.35 Å away), and lies 1.2 Å off the site. At a charge of +3, with two unpaired electrons and 82% of the atoms' spin on one N and one O, it has 1 O at 1.28 Å and 1 Bi at 2.53 Å, where O had 2 Ta at 1.99 to 2.03 Å and 1 Bi at 2.43 Å (of which 2 Ta are now 2.27 to 3.41 Å away), and lies 1.4 Å off the site, and 2 O atoms have moved 0.7 Å off their sites.", "Where a closed shell's last filled and first empty orbitals lay close in energy and were at least partly localised, our DFT code relaxed it in r²SCAN both without spin and as a triplet. For the charge of +3, where they lay 0.90 eV apart, the triplet was then relaxed in VASP too, and there it lies 0.17 eV lower than the closed shell, and so takes its place. No state with opposed spins and no net moment was sought.", "At a charge of 0 the defect can capture an electron from the conduction-band bottom, which frees 3.02 eV. The atoms then move, by 3.7 amu^½ Å in mass-weighted distance, and give 1.13 eV to phonons, so the emission peaks at 1.89 eV. Of that relaxation, 0.20 eV is the correction for the cell's size, mostly for the ions' polarisation beyond it. The motion and its forces are only those within the cell. By the forces that set off that motion, the phonons' mean energy is 55 meV. That makes the band 0.59 eV wide at half its height in the cold, and 0.66 eV at 300 K. The classical barrier to capture and the Huang–Rhys factor are too sensitive to the small forces that were left on the initial structure to be given. Any error in HSE06's gap passes into these energies. This capture is at the level (0/−1), 1.39 eV above the valence-band top and 3.02 eV below the conduction-band bottom. That isn't among the levels above, since the state at a charge of 0 misses being stable by 0.25 eV where it comes nearest. In that state, with one unpaired electron and 72% of the atoms' spin on one N, it has 2 Ta at 2.11 Å and 1 Bi at 2.37 Å, where O had 2 Ta at 1.99 to 2.03 Å and 1 Bi at 2.43 Å. Stiff modes rule the phonons' mean energy, so a Huang–Rhys factor made from it would be a lower bound. The electron is taken from its band's edge, though by this method it first traps itself in this crystal, by perhaps 0.20 eV, which would lower the zero-phonon line by as much. In our tests in GaN, this method's emission peaks were 0.15 to 0.9 eV too low.", "N₂ and O₂ are taken as no richer than at 1000 K and 1 bar, and all else is at 0 K. With the Fermi level near enough to the valence-band top its energy is below zero, so it would form until it had pushed the Fermi level back.", "No charge more positive than +3 was calculated, though it may reach one, so a level may be missing, and the formation energy too high. Each charge's spin was chosen at a k-point that splits degenerate levels, and in PBEsol unless another came close there or a triplet was run as above, so a higher one may be the true one. Only the nearest neighbours are listed, so longer bonds may be left out. In such a compound of Bi and Ta, HSE06's gap may be too wide as well as too narrow, and the levels' depths err with it. The edges' error also passes into the formation energies of charged states, and of those with a shallow or localised carrier.", "With two or more holes, this defect may have a lower structure than the search found, since the atoms around it can then bond or move in more ways than were tried. So the values that this is likeliest to change aren't given, and the others are for the structures that were found.", "The remaining notes are on the crystal's structure and ground state.", "The ground state's band edges weren't searched for again with spin–orbit coupling, so its gap with that may be too wide.", "Without spin–orbit coupling, a wide gap in r²SCAN of an oxide of Bi is typically within about 10% of the measured edge of absorption."]}, "run_times": {"this_property": ["Our DFT code, r²SCAN single point, 7 runs: from 49 s (54 atoms, 32 k-points) to 4.7 min (162 atoms, 1 k-point, spin-polarised, charged cell) on 4 vCPUs, summing to 19 min.", "Our DFT code, HSE06 single point with band energies (54 atoms, 9 k-points, bands at 1 k-point): 3.2 min on 16 vCPUs (AMD EPYC).", "Our DFT code, r²SCAN single point with band energies (54 atoms, 50 k-points, bands at 4 k-points): 45 s on 4 vCPUs (Intel Xeon 6975P-C).", "Our DFT code, r²SCAN DFPT Γ-point phonons, permittivity and Born charges with their ground state (54 atoms, 32 k-points, further k-points of its own for the field's response): 8.1 min on 16 vCPUs (AMD EPYC).", "pydefect, finite-size charge corrections, 26 runs: 2 to 5 s each on 4 vCPUs, summing to 83 s.", "Our DFT code, r²SCAN relaxation of a supercell's atoms, to compare its spins (162 atoms, 1 k-point, 5 steps): 15 min on 4 vCPUs (Intel Xeon).", "Our DFT code, r²SCAN relaxation of a supercell's atoms, to compare its spins (162 atoms, 1 k-point, spin-polarised, 7 steps): 20 min on 16 vCPUs (Intel Xeon).", "Its runs, timed or not, include those on the perfect crystal, and any on an element, but not those behind its hull of competing phases."]}}